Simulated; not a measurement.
{"formula": "PtS2O6F2", "space_group": "P-3", "property": "lattice thermal conductivity", "of": {"temperature_K": 600}, "method": {"name": "the phonons' Boltzmann equation with three-phonon, four-phonon and isotope scattering but none by spins, and wave-like tunnelling between branches, on forces from r²SCAN+rVV10", "program": "The DFT code, phono3py 4.13 and FourPhonon 1.3, with our own scripts for the force constants", "known_error": "In our tests near 300 K, some in PBEsol, crystals that were too anharmonic for this method or had imaginary modes came out at 0.3 to 4 times the measured value."}, "notes": ["The crystal is taken as perfectly ordered, and any mixing of its elements on one kind of site, as in a solid solution, would usually lower the conductivity, and greatly if their masses differ widely.", "The forces are those of the ferromagnetic state that was calculated, at 0 K. Heat that the spins carry is left out, and so is their scattering of phonons. That scattering would lower the lattice's part, above all where the spins are disordered. In our test at 300 K, MnF₂, MnO and MnTe, and NiO and Fe₂O₃ with a U, came out at 0.7 to 1.4 times their measured conductivities, but Cr₂O₃ at 3.4 times.", "Wavevectors q are in the reciprocal axes of the conventional cell.", "The values leave out spin–orbit coupling.", "The remaining notes are on the crystal's structure and ground state.", "Without a U, the gap in r²SCAN+rVV10 of a compound with moments on an open d shell can be several times too narrow.", "With spin–orbit coupling a gap in r²SCAN+rVV10 is usually too narrow, so it needn't be nearer the real one than the gap without.", "The magnetic orders were compared without spin–orbit coupling, which is strong on Pt, and can change which is lowest.", "r²SCAN+rVV10 can choose the wrong magnetic order, or give one to a crystal that really has none."], "caution": "Some of these results are doubtful; see the notes after them.", "values": {"conductivity_W_per_m_K": null}, "structure": {"cell": {"a": 4.989, "c": 6.981}, "sites": [["Pt", "1a", 0, 0, 0], ["S", "2d", "1/3", "2/3", 0.24], ["O", "6g", 0.0506, 0.3833, 0.1914], ["F", "2d", "1/3", "2/3", 0.4634]], "relaxed_in": "r²SCAN+rVV10", "starting_structure": "a calculated one from the Alexandria database"}, "ground_state": {"method": "r²SCAN+rVV10", "program": "dft", "energy_above_hull_meV_per_atom": 79, "magnetic_order": "ferromagnetic", "kind_of_order_is_decided_in_this_method": false}, "notes_on_the_results": {"notes": ["The conductivity isn't settled, since the calculation gives its phonons a mean width of 21.4% of their frequencies, counting none as over 100%, which is too wide for the method, whose limit is 8%. That width may be the method's error, since the crystal has stiff bonds, with phonons up to 1295 cm⁻¹, and where such bonds swing, as in a molecular ion, this method can overstate four-phonon scattering. Without four-phonon scattering, whose calculated rates are unsure once they are so high, the mean width would be 6.8%. The fitted force constants give no imaginary phonon.", "Much of the heat would pass by tunnelling between modes, which this method overestimates in a crystal of weakly bound layers, chains or molecules. The solution itself came to 0.87 W/(m K), as a mean over directions. That and the figures below may be far off, and count as no values. In our tests, crystals that were too anharmonic mostly came out at 0.4 to 0.9 times their measured conductivities, but CuI at 4 times. The force constants were fitted to the forces in 126 randomly displaced supercells, with Born charges found by perturbation theory with PBEsol+U, on the crystal as relaxed in that, with a U of 2.5 eV on Pt.", "By direction, the solution came to 1.00 W/(m K) in the plane of a and b, and 0.63 along c. The lowest isn't settled, since much of it is tunnelling between modes, which this method overestimates across weakly bound layers or chains.", "The heat capacity is 2.61 MJ/(m³ K). In displacements as large as classical thermal motion's, the cubic forces are 19% of the harmonic ones. The strongest bonds set that figure, which says little of a loosely held atom. Over all the modes, most of which carry little heat, the phonons' widths are on average 21.4% of their frequencies, and would be 6.8% without four-phonon scattering. Four-phonon collisions make 46% of the scattering of those that carry the heat.", "Half of the heat is carried by phonons below 29 cm⁻¹, and nine tenths below 151, in a spectrum that reaches 1295 and whose widest gap runs from 840 to 1044. Half is carried by free paths of over 6.2 nm, in modes that hold 0.52% of the heat capacity. Half is carried by phonons that are faster than 2.0 km/s, and half by those that live longer than 2.9 ps. These medians follow whichever modes still carry the heat, so more scattering can raise them.", "By frequency, in steps of 100 cm⁻¹ from zero, the shares of the heat are 87, 5, 2, 0, 0 and 2%, with 3% above 600. By branch, counted from the lowest at each wavevector, the first 6 carry 26, 31, 29, 1, 0 and 0%, and the other 27 together 13%.", "These are the 8 modes with the largest shares of the heat on this mesh of 847 wavevectors, each with its number of equivalent wavevectors, its frequency, speed and lifetime, and their joint share: branch 3 at q = (1/11, 0, 0), ×6, 24 cm⁻¹, 3.4 km/s, 7.6 ps, 8.7%; branch 1 at q = (1/11, 0, 0), ×6, 13 cm⁻¹, 2.3 km/s, 11 ps, 6.1%; branch 2 at q = (1/11, 0, 0), ×6, 14 cm⁻¹, 2.4 km/s, 9.9 ps, 5.8%; branch 1 at q = (1/11, 0, 1/7), ×6, 16 cm⁻¹, 2.0 km/s, 8.9 ps, 3.3%; branch 3 at q = (1/11, 0, 1/7), ×6, 27 cm⁻¹, 2.5 km/s, 4.5 ps, 2.5%; branch 3 at q = (0, 1/11, 1/7), ×6, 32 cm⁻¹, 2.9 km/s, 2.9 ps, 2.1%; branch 2 at q = (0, 1/11, 1/7), ×6, 16 cm⁻¹, 1.6 km/s, 8.9 ps, 2.0%; branch 3 at q = (1/11, 1/11, 0), ×6, 39 cm⁻¹, 2.9 km/s, 2.9 ps, 1.9%. The modes nearest Γ also stand for the longer waves that the mesh misses, so their shares, and those of the lowest frequencies, depend on the mesh. The four-phonon rates are sampled at random, so the lifetime and share of a mode that is scattered mostly that way can be far off.", "It would be 58% higher without four-phonon scattering, the same with one isotope of each element, and the same by relaxation times, which treat every collision as resisting the flow. Tunnelling between modes gives 60% of it, or 0.53 W/(m K), which is left out of the shares of the heat above. Our own correction for the longest sound waves, which phono3py's mesh samples poorly, gives 6% of the conductivity. In grains of 100 nm, whose walls scatter every phonon, it is 0.84 W/(m K), or 97% as much. That includes 0.53 W/(m K) of tunnelling, which was calculated again with the walls' scattering added to the modes' widths. Of the heat in those grains, tunnelling aside, half is carried below 32 cm⁻¹ and nine tenths below 164, and the lowest three branches carry 85%. Tunnelling isn't calculated again for the mean values without four-phonon scattering and with one isotope of each element, but is held at 0.53 W/(m K).", "By the fitted force constants, the lowest optical mode at Γ is 88 cm⁻¹, with 51% of its kinetic energy on O, 37% on F and 10% on Pt; and the lowest mode of the waves that double the cell, at A, is 28 cm⁻¹, moving the atoms mostly perpendicular to c, with 52% of its kinetic energy on Pt, 28% on O and 16% on S. Under 40 cm⁻¹ the fit can be off by tens of cm⁻¹, and can hide a weak instability. A mode can be low because its atoms are heavy, so these shares needn't show which atom is held most loosely.", "At 600 K its phonons are strongly damped. Heat then also shifts their frequencies, which is left out, and can change the value by a third or more. The widths and the four-phonon share may be too high, and the conductivity too low, since the crystal has stiff bonds, with phonons up to 1295 cm⁻¹, and where such bonds swing, as in a molecular ion, this method can overstate four-phonon scattering.", "A separate calculation of its harmonic spectrum, by frozen waves, found no imaginary mode at its own wavevectors.", "The remaining notes are on the crystal's structure and ground state.", "The magnetic order is undecided, since the lowest states are too close to rank with confidence."]}, "run_times": {"this_property": ["Drawing of randomly displaced supercells: 2 s on 4 vCPUs (AMD EPYC).", "r²SCAN+rVV10 single point, 132 runs (spin-polarised): from 7 s (33 atoms, 2×2×2 k-mesh) to 53 s (55 atoms, 16 k-points) on 16 vCPUs, summing to 43 min.", "PBEsol+U single point (11 atoms, 72 k-points, spin-polarised): 9 s on 4 vCPUs (Intel Xeon).", "PBEsol+U relaxation, 2 runs (11 atoms, spin-polarised): 6 s (75 k-points, 2 steps) and 26 s (72 k-points, 13 steps) on 4 vCPUs.", "PBEsol+U relaxation (11 atoms, 288 k-points, spin-polarised, 2 steps): 12 s on 16 vCPUs (Intel Xeon).", "PBEsol+U single point with band energies, 3 runs (11 atoms, 288 k-points, spin-polarised): from 10 s (bands at 74 k-points) to 13 s (bands at 52 k-points) on 16 vCPUs (Intel Xeon), summing to 34 s.", "PBEsol+U DFPT permittivity and Born charges with their ground state (11 atoms, 75 k-points, further k-points of its own for the field's response, spin-polarised): 20 s on 16 vCPUs (Intel Xeon).", "phono3py and FourPhonon, phonon Boltzmann transport with three-phonon scattering and randomly sampled four-phonon processes, after a fit of force constants to given forces (11 atoms, 847 three-phonon q-points): 3.9 min on 16 vCPUs (AMD EPYC).", "Together these used 13 vCPU-hours."]}}